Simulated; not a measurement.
{"material": "amorphous Si₂N₂O", "defect": "S in place of O", "method": "These results are calculated by density functional theory, in the hybrid HSE06 unless a key names another functional. The film is modelled by 6 periodic cells, with no surface, which were chosen from 32 for a low energy, a wide gap and few dangling bonds. First the learned potential PET-MAD-S 1.6 quenched 1 from the melt at about 60 K/ps, with springs to keep hot anions from pairing; learned NEP potentials quenched 5 from the melt at about 4 K/ps and a chosen density, with springs against gas molecules, and the learned PET-MAD-S 1.6 annealed those. r²SCAN then aged each by keeping whichever of over 100 local disturbances lowered it, and r²SCAN+rVV10 relaxed it to zero stress. Plain r²SCAN then relaxed its atoms once more. Each site is a random O atom of a cell. The film only relaxes about the defect, and isn't melted or annealed with it, so an impurity that was there during growth may be bonded otherwise. Our plane-wave PAW DFT code relaxed each charge at fixed volume and spin, first in r²SCAN (500 eV) from distorted starts and from the neighbouring charges' structures, and then in HSE06 (450 eV) from the best of those, and at some sites also from the bond that two holes make in the cell with nothing added, at the k-point (¼, ¼, ¼), with Γ too for the band edges. Spin–orbit coupling and zero-point motion are left out. Charged cells have Kumagai and Oba's correction, and vertical levels that of Gake et al., both in our own code, with the film's dielectric constants from perturbation theory in r²SCAN, at Γ in one to three of its cells. A carrier that is trapped away from the defect gets a point charge of its own, even in a neutral cell. Where such a neutral has one pair and no spin, the defect's point charge is shifted by the dipole of the ions' moves. With a distant carrier the correction is rough, and can be off by more than the error stated below.", "known_error": "In our tests, mostly on vacancies, H and main-group guests in oxides and nitrides, a site's thermodynamic level in HSE06 moved by 0.05 eV in VASP at the same structures (root mean square), by 0.2 in a cell four times as large, and by 0.2 with 60% more starts, which moved a mean of six sites by 0.1. Most hardly moved, and a few by 1 eV or more. Those starts moved HSE06's vertical levels by 0.4 eV, and formation energies in both HSE06 and r²SCAN by 0.2, apart from two sites in Si₃N₄. Where we compared them, HSE06's gaps of such cells lay from about 1.5 eV under measured ones (SiO₂ and AlN) to about 1 over (Nb₂O₅), so whether a level near an edge is in a real film's gap isn't settled.", "check_against_measurements": "We found no measured level of an identified defect in an amorphous nitride. In HSE06, eleven vertical levels in amorphous oxides were 0.9 eV from measured absorption, photoemission and detrapping energies (root mean square), which misses our bar of 0.6, though an absorption also has the attraction that these leave out. The error in a change was 1.2 eV, against 2.1 for predicting none. HSE06's thermodynamic levels in two silicate glasses failed against redox potentials in melts: under 80% of pairs were in order, and changes were worse than predicting none. A melt compensates each charge and these cells don't, and the errors follow the defect's charge, by about 1 eV for each unit.", "definitions": "A level is the Fermi level at which two relaxed charges are equal in energy, whatever barrier lies between them. A vertical level keeps the atoms of its first charge, and has no attraction between electron and hole. Each method's edges are its own highest filled and lowest empty levels of the same cell with nothing added. They can be tail states, and they and the film's own traps can lie on the miscoordinated atoms that a fast quench leaves. U is the level at which a charge gains an electron less that at which it loses one. It is given only at sites where every carrier is on or beside the defect, so its mean needn't be the difference of the mean levels. A carrier counts as spread if under about half of it lies in a sphere of 15 atoms' volume. So small a cell can't hold a shallow, hydrogen-like state. A state with no unpaired electron is spin-restricted. Each method has its own state of each charge, which is the lowest that it found before any correction, except that one with a spread carrier has to be 0.7 eV lower to count, and one with a carrier trapped elsewhere 0.5 eV. Charges that weren't tried can be lower, as the film itself can trap further carriers. A bond is any contact within 0.45 Å of the covalent radii's sum that no third atom bridges at over 80°. But two cations, or two anions, that have two N or O neighbours in common count as bonded only if they share a filled orbital near the gap. Formation energies have the Fermi level at the method's own valence edge, and exchange atoms with orthorhombic S₈ and O₂ molecules. They leave out what the glass itself gained, where undoing the defect shows a gain. An atom's spin or share is that in its Voronoi cell. Where a state lists contacts between the film's cations, two that have an N or O neighbour in common appear only if they share a filled orbital near the gap. A real bond can be missing from that list.", "charges_tried": ["+2", "+1", "0", "−1"], "site": "6 of 6", "place_angstrom": [2.03, 2.79, 8.4], "bonds_of_the_O_that_was_there_in_r2scan": "Si at 1.63, Si at 1.64 Å", "the_host_cells_atoms_by_number_of_bonds_in_r2scan": {"N": {"3": 44}, "O": {"2": 20, "3": 2}, "Si": {"4": 42, "5": 2}}, "structure_before_relaxing_made_from_the_r2scan_host": {"lattice_angstrom": [[10.602, 0.083, -0.054], [0.084, 11.062, -0.032], [-0.054, -0.032, 10.816]], "positions_angstrom": {"N1": [1.18, 4.73, 6.43], "N2": [1.58, 5.72, 3.87], "N3": [7.95, 3.45, 2.6], "N4": [6.39, 2.63, 0.89], "N5": [0.71, 10.54, 4.69], "N6": [7.68, 6.04, 6.36], "N7": [5.09, 1.87, 3.32], "N8": [0.5, 0.35, 10.41], "N9": [1.75, 10.67, 7.6], "N10": [3.73, 3.99, 5.15], "N11": [10.57, 3.55, 3.62], "N12": [10.17, 7.51, 6.52], "N13": [0.47, 1.92, 6.33], "N14": [1.13, 6.64, 10.46], "N15": [5.77, 1.3, 9.47], "N16": [9.42, 2.08, 1.14], "N17": [5.32, 9.5, 9.59], "N18": [10.58, 5.58, 1.64], "N19": [3.13, 9.51, 5.32], "N20": [6.38, 7.42, 2.72], "N21": [7.07, 0.59, 7.64], "N22": [2.62, 10.17, 10.61], "N23": [6.09, 7.38, 8.45], "N24": [8.04, 8.15, 4.47], "N25": [5.72, 9.97, 3.44], "N26": [0.22, 8.9, 9.09], "N27": [7.38, 8.5, 0.16], "N28": [8.34, 10.9, 10.56], "N29": [8.08, 9.09, 7.98], "N30": [3.73, 8.57, 7.42], "N31": [8.54, 4.3, 10.58], "N32": [3.04, 10.73, 2.77], "N33": [9.77, 10.49, 6.89], "N34": [2.86, 6.34, 1.61], "N35": [1.71, 4.02, 0.22], "N36": [4.87, 0.29, 1.04], "N37": [4.46, 8.61, 1.33], "N38": [9.27, 6.07, 4.09], "N39": [8.59, 10.11, 2.65], "N40": [3.58, 7.42, 9.87], "N41": [3.68, 2.65, 10.72], "N42": [8.71, 1.93, 9.42], "N43": [9.44, 1.37, 3.97], "N44": [8.12, 6.32, 1.61], "O45": [0.46, 10.69, 2.09], "O46": [4.87, 2.58, 7.28], "O47": [5.35, 7.4, 5.78], "O48": [5.41, 4.29, 3.02], "O49": [7.57, 10.56, 5.29], "O50": [3.0, 5.02, 9.05], "O51": [4.33, 0.14, 7.2], "O52": [5.16, 5.25, 7.16], "O53": [7.67, 3.92, 7.96], "O54": [6.46, 3.69, 5.6], "O55": [5.51, 6.3, 0.45], "O56": [1.63, 7.01, 8.02], "O57": [2.65, 6.65, 5.86], "O58": [9.03, 3.58, 5.77], "O59": [1.61, 8.43, 3.27], "O60": [1.81, 1.58, 1.53], "O61": [2.93, 3.52, 2.62], "O62": [3.9, 7.56, 3.81], "O63": [10.26, 3.92, 8.35], "O64": [10.0, 8.79, 0.72], "O65": [9.3, 6.73, 10.06], "Si66": [0.99, 6.46, 6.71], "Si67": [0.83, 3.27, 7.41], "Si68": [1.46, 5.56, 0.87], "Si69": [4.6, 0.22, 2.77], "Si70": [0.49, 0.11, 6.39], "Si71": [4.19, 3.35, 3.59], "Si72": [10.58, 5.25, 3.33], "Si73": [7.97, 6.9, 3.22], "Si74": [5.02, 3.87, 6.34], "Si75": [5.09, 8.48, 2.91], "Si76": [1.33, 10.3, 9.33], "Si77": [4.08, 7.1, 0.64], "Si78": [2.56, 2.9, 1.18], "Si79": [10.09, 2.6, 5.0], "Si80": [8.82, 3.58, 9.04], "Si81": [7.42, 0.81, 9.34], "Si82": [8.55, 9.61, 0.88], "Si83": [2.66, 3.58, 9.68], "Si84": [7.76, 4.31, 6.38], "Si85": [2.15, 9.88, 3.95], "Si86": [10.47, 7.86, 10.28], "Si87": [4.6, 8.18, 8.77], "Si88": [8.03, 3.11, 0.84], "Si89": [3.24, 10.12, 6.94], "Si90": [9.8, 8.94, 7.67], "Si91": [5.43, 1.14, 7.81], "Si92": [4.38, 9.95, 0.17], "Si93": [2.38, 5.04, 5.22], "Si94": [8.05, 10.49, 6.83], "Si95": [1.72, 11.09, 1.07], "Si96": [9.41, 2.57, 2.75], "Si97": [3.81, 7.97, 5.78], "Si98": [6.9, 8.67, 9.28], "Si99": [6.31, 2.99, 2.57], "Si100": [2.34, 6.48, 9.31], "Si101": [8.84, 7.02, 5.48], "Si102": [10.1, 10.91, 3.35], "Si103": [6.14, 6.57, 6.96], "Si104": [2.43, 7.05, 3.11], "Si105": [5.16, 1.74, 0.12], "Si106": [7.42, 9.69, 3.92], "Si107": [9.22, 5.72, 0.52], "Si108": [6.75, 7.16, 1.07], "Si109": [9.57, 1.02, 10.62], "S110": [2.03, 2.79, 8.4]}}, "gap_in_hse06_ev": 4.62, "gap_in_r2scan_ev": 3.67, "levels": [{"charges": "+2/+1", "above_valence_edge_in_hse06_ev": 0.22, "below_conduction_edge_in_hse06_ev": 4.4, "above_valence_edge_in_r2scan_ev": -0.62, "notes_on_hse06": ["Here a carrier lies mainly on the film's atoms beyond the defect's first neighbours at charge +2 and +1, in a trap that the film has anyway or that the defect made."]}, {"charges": "+1/0", "above_valence_edge_in_hse06_ev": 1.08, "below_conduction_edge_in_hse06_ev": 3.54, "above_valence_edge_in_r2scan_ev": 0.51, "notes_on_hse06": ["Here a carrier lies mainly on the film's atoms beyond the defect's first neighbours at charge +1, in a trap that the film has anyway or that the defect made."]}, {"charges": "0/−1", "above_valence_edge_in_hse06_ev": 3.39, "below_conduction_edge_in_hse06_ev": 1.23, "above_valence_edge_in_r2scan_ev": 2.64, "notes_on_hse06": ["Here a carrier lies mainly on the film's atoms beyond the defect's first neighbours at charge −1, in a trap that the film has anyway or that the defect made."]}], "states_in_hse06": [{"charge": "+2", "unpaired_electrons": 0, "carriers": "some trapped elsewhere in the film", "lowest_of_the_charges_tried_at_fermi_levels": "below 0.22 eV", "formation_energy_in_r2scan_ev": 4.01, "correction_included_in_hse06_ev": 1.07, "bonds_of_the_added_S": "Si at 2.07, Si at 2.08 Å", "new_bonds_between_anions": ["N17–N27 at 1.55 Å"], "trapped_pairs": [{"what": "two holes, in a new bond", "mainly_on": [{"atom": "N17", "from_the_added_atom_angstrom": 5.5, "bonds": "N at 1.55, Si at 1.78, Si at 1.84 Å"}, {"atom": "N27", "from_the_added_atom_angstrom": 6.9, "bonds": "N at 1.55, Si at 1.88, Si at 1.96, Si at 2.09 Å"}]}], "other_minima": [{"uncorrected_energy_over_this_in_hse06_ev": 0.51, "unpaired_electrons": 2}], "unpaired_electrons_tried_in_either_method": [0, 2], "starts": {"HSE06": 4, "r²SCAN": 14}, "largest_force_ev_per_angstrom": 0.043, "relaxed_positions_of_atoms_that_moved_over_0.15_angstrom": {"N2": [1.55, 5.79, 4.0], "N3": [8.14, 3.73, 2.23], "N4": [6.5, 2.47, 0.87], "N7": [5.29, 1.96, 3.33], "N8": [0.42, 0.35, 10.24], "N14": [0.79, 6.55, 10.41], "N15": [5.61, 1.18, 9.49], "N17": [5.53, 9.24, 10.13], "N18": [10.44, 5.43, 1.78], "N19": [3.04, 9.34, 5.49], "N23": [6.14, 7.22, 8.52], "N27": [6.85, 8.61, -0.06], "N29": [8.16, 8.93, 7.72], "N30": [3.93, 8.62, 7.63], "N32": [3.2, 10.84, 3.17], "N34": [2.58, 6.4, 1.63], "N37": [4.29, 8.59, 1.52], "N40": [3.45, 7.49, 9.97], "N41": [3.79, 2.79, 10.96], "N42": [8.45, 2.02, 9.6], "N43": [9.39, 1.41, 3.81], "N44": [8.07, 6.57, 1.49], "O46": [5.11, 2.53, 7.16], "O48": [5.47, 4.34, 2.89], "O50": [2.91, 5.11, 9.18], "O54": [6.53, 3.81, 5.49], "O55": [5.29, 6.27, 0.57], "O57": [2.74, 6.57, 5.99], "O61": [2.94, 3.43, 2.79], "O64": [9.64, 8.7, 0.6], "O65": [8.86, 7.17, 9.47], "Si68": [1.22, 5.55, 0.89], "Si69": [4.68, 0.29, 2.94], "Si75": [5.01, 8.49, 3.07], "Si77": [3.87, 7.12, 0.76], "Si81": [7.26, 0.73, 9.38], "Si82": [8.37, 9.68, 0.88], "Si83": [2.76, 3.68, 9.89], "Si86": [10.21, 7.85, 10.14], "Si87": [4.74, 8.11, 9.01], "Si88": [8.1, 2.88, 0.49], "Si90": [9.91, 8.91, 7.53], "Si92": [4.28, 9.93, 0.43], "Si95": [1.52, 11.18, 0.84], "Si96": [9.51, 2.64, 2.62], "Si97": [3.83, 7.92, 6.0], "Si98": [7.53, 8.01, 9.03], "Si99": [6.42, 3.09, 2.44], "Si100": [2.19, 6.56, 9.4], "Si107": [8.86, 5.14, 1.21], "Si108": [6.52, 7.17, 1.1], "S110": [2.38, 2.33, 8.36]}}, {"charge": "+1", "unpaired_electrons": 1, "carriers": "some trapped elsewhere in the film", "lowest_of_the_charges_tried_at_fermi_levels": "above 0.22 eV and below 1.08 eV", "formation_energy_in_r2scan_ev": 3.39, "correction_included_in_hse06_ev": 0.35, "bonds_of_the_added_S": "Si at 2.07, Si at 2.09 Å", "atoms_with_most_spin": [{"atom": "N32", "spin": 0.8, "from_the_added_atom_angstrom": 5.7, "bonds": "Si at 1.71, Si at 1.73 Å"}], "unpaired_electrons_tried_in_either_method": [1], "starts": {"HSE06": 2, "r²SCAN": 14}, "largest_force_ev_per_angstrom": 0.018, "relaxed_positions_of_atoms_that_moved_over_0.15_angstrom": {"N7": [5.27, 1.9, 3.36], "N8": [0.37, 0.35, 10.22], "N32": [3.29, 10.9, 3.31], "N35": [1.74, 3.98, 0.37], "N41": [3.82, 2.79, 10.96], "N42": [8.56, 1.98, 9.45], "O46": [5.03, 2.54, 7.15], "O60": [2.01, 1.41, 1.48], "O61": [2.91, 3.34, 2.81], "Si69": [4.8, 0.28, 2.86], "Si78": [2.61, 2.86, 1.31], "Si83": [2.8, 3.64, 9.89], "Si95": [1.5, 11.16, 0.76], "S110": [2.33, 2.32, 8.37]}}, {"charge": "0", "unpaired_electrons": 0, "lowest_of_the_charges_tried_at_fermi_levels": "above 1.08 eV and below 3.39 eV", "formation_energy_in_r2scan_ev": 3.9, "bonds_of_the_added_S": "Si at 2.07, Si at 2.09 Å", "unpaired_electrons_tried_in_either_method": [0], "starts": {"HSE06": 1, "r²SCAN": 9}, "largest_force_ev_per_angstrom": 0.007, "relaxed_positions_of_atoms_that_moved_over_0.15_angstrom": {"N41": [3.81, 2.78, 10.94], "O46": [5.03, 2.52, 7.13], "O61": [2.88, 3.41, 2.79], "Si83": [2.81, 3.66, 9.87], "Si95": [1.63, 11.12, 0.94], "S110": [2.33, 2.32, 8.37]}}, {"charge": "−1", "unpaired_electrons": 1, "carriers": "some trapped elsewhere in the film", "lowest_of_the_charges_tried_at_fermi_levels": "above 3.39 eV", "formation_energy_in_r2scan_ev": 6.54, "correction_included_in_hse06_ev": 0.17, "bonds_of_the_added_S": "Si at 2.06, Si at 2.09 Å", "atoms_with_most_spin": [{"atom": "Si66", "spin": 0.56, "from_the_added_atom_angstrom": 4.9, "bonds": "O at 1.59, N at 1.74, N at 1.86 Å"}, {"atom": "N12", "spin": 0.1, "from_the_added_atom_angstrom": 6.2, "bonds": "Si at 1.72, Si at 1.74, Si at 1.76 Å"}], "other_minima": [{"uncorrected_energy_over_this_in_hse06_ev": 1.41, "unpaired_electrons": 1, "carriers": "on or beside the defect"}, {"uncorrected_energy_over_this_in_hse06_ev": 2.05, "unpaired_electrons": 1, "carriers": "on or beside the defect"}], "unpaired_electrons_tried_in_either_method": [1], "starts": {"HSE06": 3, "r²SCAN": 13}, "largest_force_ev_per_angstrom": 0.02, "relaxed_positions_of_atoms_that_moved_over_0.15_angstrom": {"N12": [9.92, 7.51, 6.71], "N41": [3.82, 2.8, 10.94], "O47": [5.5, 7.52, 5.82], "O56": [1.59, 6.93, 7.88], "O57": [3.14, 6.45, 5.85], "O61": [2.88, 3.38, 2.78], "Si66": [0.77, 6.48, 6.6], "Si83": [2.79, 3.65, 9.85], "Si95": [1.6, 11.12, 0.91], "S110": [2.29, 2.25, 8.43]}}]}